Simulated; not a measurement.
{"series": "The hops that limit the travel of guests between the sites in fcc Cu", "what_changes": "the guest", "about": "These values are gathered from the members' own records, and the series may have further members that aren't given here. A pair of members is compared in the methods that have both. The methods disagree on it if two put it in opposite orders, each by more than any stated margin, and it's otherwise too close to tell if one is within that margin. Signs are counted likewise. A percentage is null where the mean size is within the margin. Agreement between methods doesn't show that they're right.", "quantities": [{"quantity": "the migration volume, in Å³", "methods_and_checks": ["Plane-wave PAW DFT, from supercells' stresses, with each method on its own lattice. This kind missed its check against measurements. The main methods missed five measured migration volumes, all small and four of them in metals, by 93% of their mean size on average, and one in its sign. PBEsol came within 15% on average of ten activation volumes of diffusion in Cu, Ag, Au and Al, but those are mostly the vacancy's formation. Five interstitials' anisotropies at rest in bcc metals came within 4% on average, though four were measured only as one range. No compound or saddle's anisotropy was checked. The k-mesh suits the barrier and the migration volume, in which its error mostly cancels, but is coarse for each state's own relaxation volume and dipole. "], "members": [{"member": "an interstitial B", "PBEsol": 1.6, "r²SCAN": 1.6, "RPBE": 1.9}, {"member": "an interstitial C", "PBEsol": 1.8, "r²SCAN": 1.7, "RPBE": 2.2}, {"member": "an interstitial F", "PBEsol": 0.0, "r²SCAN": 0.0, "RPBE": 0.2}, {"member": "an interstitial H", "PBEsol": 1.3, "r²SCAN": 1.4, "RPBE": 1.6}, {"member": "an interstitial He", "PBEsol": -0.2, "r²SCAN": -0.3, "RPBE": -0.2}, {"member": "an interstitial O", "PBEsol": 1.7, "r²SCAN": 1.7, "RPBE": 1.9}], "agreement": {"margin": 0.7, "all methods": {"on_each_member's_sign": {"agree": 4, "disagree": 0, "too_close_to_tell": 2}, "on_each_pair's_order": {"agree": 8, "disagree": 0, "too_close_to_tell": 7}}, "r²SCAN against PBEsol": {"on_each_member's_sign": {"agree": 4, "disagree": 0, "too_close_to_tell": 2}, "on_each_pair's_order": {"agree": 8, "disagree": 0, "too_close_to_tell": 7}, "mean_difference": -0.0167, "mean_absolute_difference_as_percent_of_the_mean_size": 4.5, "mean_absolute_difference_in_changes_between_members_as_percent_of_their_mean_size": 8.4}, "RPBE against PBEsol": {"on_each_member's_sign": {"agree": 4, "disagree": 0, "too_close_to_tell": 2}, "on_each_pair's_order": {"agree": 8, "disagree": 0, "too_close_to_tell": 7}, "mean_difference": 0.233, "mean_absolute_difference_as_percent_of_the_mean_size": 21.2, "mean_absolute_difference_in_changes_between_members_as_percent_of_their_mean_size": 15.6}}}]}